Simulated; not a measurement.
{"formula": "LaSnSb3", "space_group": "Pbcm", "property": "plasma frequency and Fermi velocity", "method": {"name": "r²SCAN+rVV10", "program": "The DFT code and BoltzTraP2 26.3.1", "known_error": "In our tests on 28 metals, its plasma frequencies missed the measured ones by 13% in the median and were mostly too high, most of all in the magnets Fe and FeSn, at 1.7 and 2.6 times the measured."}, "notes": ["BoltzTraP2 interpolated the bands from 8316 irreducible k-points. The sums over the Fermi surface are at 300 K, without spin–orbit coupling. The plasma frequency is Drude's, unscreened. All electrons are taken to have one mean free path λ, which isn't calculated. Correlations that make electrons heavier are left out."], "values": {"plasma_frequency_eV": 3.77, "rms_fermi_velocity_1e5_m_per_s": 6.37, "resistivity_times_mean_free_path_1e-16_ohm_m2": 25.1, "lowest_plasma_frequency_eV": 1.29, "highest_plasma_frequency_eV": 4.8, "resistivity_times_mean_free_path_along_best_axis_1e-16_ohm_m2": 16.1, "resistivity_times_mean_free_path_along_worst_axis_1e-16_ohm_m2": 117}, "structure": {"cell": {"a": 14.724, "b": 6.203, "c": 6.428}, "sites": [["La", "4d", 0.1717, 0.0003, 0.25], ["Sn", "4c", 0.3902, 0.25, 0], ["Sb", "4c", 0.0002, 0.25, 0], ["Sb", "4d", 0.2381, 0.5031, 0.25], ["Sb", "4d", 0.4001, 0.8015, 0.25]], "relaxed_in": "r²SCAN+rVV10", "starting_structure": "a calculated one from the Alexandria database"}, "ground_state": {"method": "r²SCAN+rVV10", "program": "dft", "energy_above_hull_meV_per_atom": 101, "magnetic_order": "none"}, "notes_on_the_results": {"notes": ["The plasma frequency is 4.80 eV along b, 4.24 along c and 1.29 along a, with a root mean square of 3.77. On their own k-mesh, these sums have 0.39 states per eV and atom at the Fermi level.", "The resistivity times λ is 16.1 × 10⁻¹⁶ Ω m² along b, 20.5 along c and 117 along a, with a harmonic mean of 25.1."]}, "run_times": {"this_property": ["r²SCAN+rVV10 single point with band energies, 23 runs (20 atoms, 80 k-points): from 30 s (bands at 36 k-points) to 5.7 min (bands at 1,039 k-points) on 16 vCPUs, summing to 66 min.", "BoltzTraP2, band interpolation and Boltzmann transport, 6 runs (20 atoms, 11 bands): from 3 s (75 irreducible k-points) to 53 s (3,030 irreducible k-points) on 4 vCPUs (AMD EPYC), summing to 80 s.", "BoltzTraP2, band interpolation and Boltzmann transport (20 atoms, 11 bands, 8,316 irreducible k-points): 3.9 min on 32 vCPUs (Intel Xeon).", "Together these used 20 vCPU-hours."]}}